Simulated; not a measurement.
{"formula": "SrSb2", "space_group": "P2_1/m", "property": "relaxed structure and formation energy", "method": {"name": "r²SCAN+rVV10", "program": "dft", "known_error": "On compounds with a large volume per atom in our tests, it missed measured formation enthalpies by 0.06 eV per atom and volumes by 1.7% on average."}, "notes": ["A learned potential took the relaxation's first steps, and DFT finished it. No distortion of lower symmetry was looked for, except any that an order of spins or orbitals brings, so the crystal may be unstable against one.", "The values with spin–orbit coupling rest on a further run, with no atom moved. All the others leave it out.", "The hull is built from a list of measured and predicted phases of these elements, in the same method. Most of those were relaxed by a learned potential and then loosely by DFT, which in a few left the potential's cell as it was.", "A label such as Sb1 counts that element's sites, in the structure's order."], "caution": "Some of these results are doubtful; see the notes after them.", "structure": {"cell": {"a": 4.907, "b": 4.296, "c": 9.225, "beta": 100.89}, "sites": [["Sr", "2e", 0.1014, 0.25, 0.2143], ["Sb", "2e", 0.4372, 0.25, 0.8908], ["Sb", "2e", 0.6883, 0.25, 0.4808]], "relaxed_in": "r²SCAN+rVV10", "before_relaxation": {"source": "a calculated one from the Materials Project", "space_group": "P2_1/m", "cell": {"a": 4.921, "b": 4.36, "c": 9.33, "beta": 102.08}, "sites": [["Sr", "2e", 0.0876, 0.25, 0.2142], ["Sb", "2e", 0.4544, 0.25, 0.8919], ["Sb", "2e", 0.6846, 0.25, 0.4804]]}}, "values": {"formation_energy_eV_per_atom": -0.819, "energy_above_hull_meV_per_atom": 0, "cohesive_energy_eV_per_atom": 3.33, "band_gap_eV": 0.0, "states_at_fermi_level_per_eV_per_atom": 0.03, "unenhanced_sommerfeld_coefficient_mJ_per_K2_per_mol_of_atoms": 0.07, "density_g_per_cm3": 5.76, "volume_Å3_per_atom": 31.83, "magnetic_order": "none", "formation_energy_with_spin_orbit_eV_per_atom": -0.82, "band_gap_with_spin_orbit_eV": 0.0, "states_at_fermi_level_with_spin_orbit_per_eV_per_atom": 0.03, "dimensions_of_bonding": 3, "is_polar": false, "nearest_neighbours_Å": {"Sb–Sb": 2.9, "Sr–Sb": 3.39}, "neighbours": {"Sr": "10 Sb at 3.39 to 3.98 Å", "Sb1": "2 Sb at 2.93 Å (94° apart) and 6 Sr at 3.39 to 3.98 Å", "Sb2": "2 Sb at 2.90 Å (96° apart) and 4 Sr (1 at 3.41, 1 at 3.47 and 2 at 3.53 Å)"}, "lowest_mixture_of_other_formulas": [{"formula": "Sr2Sb3", "space_group": "P2_1/c", "share_of_atoms": 0.556, "formation_energy_eV_per_atom": -0.97, "structure_is_from": "the Materials Project"}, {"formula": "SrSb3", "space_group": "C2/m", "share_of_atoms": 0.444, "formation_energy_eV_per_atom": -0.61, "structure_is_by_analogy": true}], "energy_above_that_mixture_meV_per_atom": -9}, "notes_on_the_results": {"notes": ["The states at the Fermi level are averaged over about 0.1 eV. Its bands overlap so little that this average may be what gives it most of them, so they and the Sommerfeld coefficient are only rough.", "The formation energy is relative to fcc Sr (ferromagnetic in r²SCAN+rVV10, unlike the real metal; the moments lower it by about 8 meV per atom) and rhombohedral Sb.", "Learned potentials relaxed some other structures of this formula and put them higher, and DFT didn't calculate them, so one may still be lower.", "No moments survive from a start with parallel spins.", "It has no gap, as the valence and conduction bands overlap, by at least 0.03 eV.", "With spin–orbit coupling any gap is at most 0.03 eV.", "Its bands, in r²SCAN+rVV10, touch or overlap only slightly, and that functional can close a real gap."]}, "run_times": {"relaxation_and_ground_state": ["r²SCAN+rVV10 single point, 4 runs (6 atoms): from 8 s (60 k-points, light settings) to 47 s (48 k-points, spin-polarised) on 4 vCPUs (Intel Xeon), summing to 92 s.", "r²SCAN+rVV10 relaxation (6 atoms, 210 k-points, 12 steps): 59 s on 16 vCPUs (Intel Xeon).", "r²SCAN+rVV10 single point with band energies, 4 runs (6 atoms, 147 k-points): from 6 s (bands at 88 k-points) to 41 s (bands at 1,087 k-points) on 16 vCPUs (Intel Xeon), summing to 63 s.", "r²SCAN+rVV10 single point with band energies, 2 runs (6 atoms, 147 k-points): 20 s (bands at 45 k-points) and 20 s (bands at 30 k-points) on 4 vCPUs (Intel Xeon).", "r²SCAN+rVV10 single point with density of states (6 atoms, 96 k-points, 768-point k-mesh for the density of states): 7 s on 16 vCPUs (Intel Xeon).", "r²SCAN+rVV10+SOC single point with density of states (6 atoms, 96 k-points, 768-point k-mesh for the density of states): 84 s on 16 vCPUs (Intel Xeon).", "r²SCAN+rVV10+SOC single point with band energies, 2 runs (6 atoms, 96 k-points): 1.8 min (bands at 15 k-points) and 3.3 min (with a search for the band edges) on 16 vCPUs (Intel Xeon).", "Together these used 2.5 vCPU-hours."]}}